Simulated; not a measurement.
{"formula": "NiSe5", "space_group": "Cmmm", "property": "one free layer's structure and bands, and the energy to peel it off the crystal", "method": {"name": "r²SCAN+rVV10", "program": "dft", "known_error": "Layers with moments or a Hubbard U are all but untested against measurement, and in our tests of r²SCAN+rVV10 on others its exfoliation energies lay within the wide scatter of measurements for three crystals and 35% under the one measurement for a fourth, and of gapless layers only graphene has been compared, whose work function it put 0.3 eV too low."}, "notes": ["The layer's values leave out spin–orbit coupling.", "The free layer keeps the order of spins that it has within the crystal, and no other was tried.", "r²SCAN can give a metal moments that the real one lacks, so the layer's may be false, and so may the bands that it has with them.", "The shortest contact between the crystal's layers is Se–Se.", "The layer was relaxed with about 14 Å of vacuum between its images, keeping its symmetry, and wasn't tested for distortions or unstable vibrations. Its cell is converged to about 0.3% by its stress, with any steps made between relaxations in fixed cells.", "The space group and the ground state are the bulk crystal's, as are the sizes of the errors in the later notes, though their warnings about the method hold for the layer too.", "The remaining notes are on the crystal's structure and ground state.", "Without a U, r²SCAN+rVV10 can turn an insulating sulfide or selenide with moments into a metal, as r²SCAN did GaV₄S₈ in our tests, though most such metals had no gap in HSE06 either.", "r²SCAN+rVV10 can give a metal moments that are too large, or that the real one lacks, and can choose the wrong order."], "caution": "Some of these results are doubtful; see the notes after them.", "values": {"exfoliation_energy_meV_per_Å2": 22.3, "exfoliation_energy_meV_per_atom": 71, "exfoliation_energy_from_a_better_stacking_meV_per_Å2": 24.0, "layer_band_gap_eV": 0.0, "layer_states_at_fermi_level_per_eV_per_atom": 0.26, "layer_work_function_eV": 4.85, "layer_magnetic_order": "antiferromagnetic", "layer_thickness_between_outermost_nuclei_Å": 3.81, "layer_strain_when_freed_percent": {"least": -1.0, "greatest": 0.6}, "layer_spacing_in_the_crystal_Å": 6.65, "shortest_contact_between_layers_Å": 3.36}, "structure": {"free_layer": {"layer_group_in_its_standard_setting": "pmmm", "cell": {"a": 3.558, "b": 10.76, "gamma": 90.0}, "columns": ["element", "x", "y", "height_Å", "moment_within_its_sphere_μB"], "atoms": [["Ni", 0.0, 0.0, 0.0, -0.47], ["Ni", 0.0, 0.5, 0.0, 0.47], ["Se", 0.5, 0.25, -1.905, 0.0], ["Se", 0.5, 0.75, -1.905, 0.0], ["Se", 0.5, 0.0, -1.593, 0.02], ["Se", 0.5, 0.5, -1.593, -0.02], ["Se", 0.0, 0.25, 0.0, 0.0], ["Se", 0.0, 0.75, 0.0, 0.0], ["Se", 0.5, 0.0, 1.593, 0.02], ["Se", 0.5, 0.5, 1.593, -0.02], ["Se", 0.5, 0.25, 1.905, 0.0], ["Se", 0.5, 0.75, 1.905, 0.0]], "relaxed_in": "r²SCAN+rVV10"}, "bulk_crystal": {"cell": {"a": 3.593, "b": 13.299, "c": 5.349}, "sites": [["Ni", "2a", 0, 0, 0], ["Se", "2d", 0, 0, 0.5], ["Se", "4i", 0, 0.3785, 0], ["Se", "4j", 0, 0.3567, 0.5]], "relaxed_in": "r²SCAN+rVV10", "starting_structure": "a calculated one from the Alexandria database"}}, "ground_state": {"method": "r²SCAN+rVV10", "program": "dft", "energy_above_hull_meV_per_atom": 111, "magnetic_order": "antiferromagnetic"}, "notes_on_the_results": {"notes": ["By an estimate from runs of rigid layers, the crystal would gain 1.8 meV/Å² by sliding its layers to another stacking.", "The cell given is the layer's magnetic one, with 2 times the area of its chemical cell."]}, "run_times": {"this_property": ["r²SCAN+rVV10 single point, 23 runs (12 atoms, spin-polarised): from 23 s (96 k-points, cell with vacuum) to 2.0 min (960 k-points) on 16 vCPUs (AMD EPYC), summing to 30 min.", "r²SCAN+rVV10 relaxation in a fixed cell, 4 runs (12 atoms, 96 k-points, spin-polarised, cell with vacuum): from 32 s (4 steps) to 40 s (5 steps) on 16 vCPUs (AMD EPYC), summing to 2.3 min.", "r²SCAN+rVV10 single point with band energies (12 atoms, 96 k-points, bands at 96 k-points, spin-polarised, cell with vacuum): 67 s on 16 vCPUs (AMD EPYC).", "Together these used 9.0 vCPU-hours."]}}